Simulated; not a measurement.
{"material": "amorphous Co₇₀Hf₁₈Al₁₂", "nominal_atomic_percent": {"Al": 12.0, "Co": 70.0, "Hf": 18.0}, "how_its_cells_were_made": "The learned potential PET-OMat-S 1.0 cooled 4 melts of about 100 atoms (starting temperature 2100 to 2300 K) at 23 to 25 K/ps, with its pressure corrected to DFT's, to 45% of their starting temperature, and then to 300 K in a few ps. VASP, in r²SCAN at one k-point, with collinear spin from a ferromagnetic start, then relaxed each glass's atoms and volume at 0 K. So fast a quench leaves more disorder than a real glass has, and the composition may really crystallise or unmix.", "cell": "Number 4 of 4. One cell's values scatter about the glass's.", "atoms_in_the_cell": {"Al": 12, "Co": 70, "Hf": 18}, "structure": {"method": "A learned potential's quench, relaxed in r²SCAN by VASP.", "cubic_cell_side_angstrom": 10.909, "positions_angstrom": {"Al": [[6.86, 5.46, 3.04], [3.93, 7.96, 9.52], [6.02, 1.52, 0.53], [1.16, 4.98, 8.38], [7.58, 2.94, 3.74], [0.52, 9.55, 10.14], [7.34, 2.46, 6.46], [6.79, 10.8, 9.34], [1.59, 0.77, 8.2], [10.34, 0.49, 0.97], [3.88, 7.06, 5.8], [4.4, 9.46, 3.17]], "Co": [[3.45, 6.13, 8.11], [8.01, 6.72, 6.96], [7.51, 8.73, 8.29], [3.83, 0.81, 2.49], [0.44, 7.41, 0.68], [6.35, 8.43, 6.19], [3.48, 0.53, 6.62], [1.02, 4.08, 6.02], [1.51, 6.48, 6.57], [8.75, 4.04, 7.85], [10.25, 3.98, 9.71], [2.44, 2.73, 7.22], [7.78, 4.43, 10.0], [6.61, 2.32, 8.72], [4.41, 9.49, 5.59], [4.85, 5.18, 1.54], [6.37, 0.19, 6.96], [7.17, 6.11, 0.62], [6.82, 9.63, 4.36], [2.26, 5.43, 4.57], [10.63, 8.0, 5.83], [1.72, 2.88, 9.58], [10.06, 5.48, 6.46], [9.58, 3.15, 5.52], [9.85, 9.03, 1.26], [6.47, 0.12, 2.52], [9.12, 1.24, 7.65], [5.15, 3.02, 2.77], [10.76, 1.22, 9.61], [4.92, 9.66, 8.11], [2.81, 10.03, 9.41], [5.56, 7.21, 7.91], [8.23, 0.96, 4.93], [7.88, 4.77, 5.48], [10.85, 2.82, 7.77], [4.71, 7.46, 1.0], [5.43, 7.45, 3.85], [3.7, 4.63, 6.32], [6.27, 8.31, 10.2], [10.86, 8.03, 3.21], [1.57, 7.37, 9.27], [1.31, 1.5, 2.84], [5.5, 3.71, 10.41], [2.14, 8.25, 4.65], [0.62, 3.69, 3.8], [5.24, 5.98, 10.04], [7.58, 6.5, 9.19], [4.8, 2.52, 6.8], [9.12, 6.73, 1.99], [9.38, 4.71, 3.62], [9.14, 10.16, 9.47], [2.5, 8.42, 0.42], [0.14, 6.11, 4.43], [5.7, 3.75, 5.08], [1.91, 0.66, 0.06], [8.16, 1.61, 1.85], [6.89, 3.62, 1.35], [4.43, 5.2, 3.88], [9.8, 5.96, 10.66], [9.02, 4.36, 1.31], [2.66, 10.77, 4.5], [9.91, 2.13, 3.21], [2.57, 4.34, 2.36], [10.82, 10.09, 7.76], [6.06, 6.09, 5.58], [8.6, 8.09, 10.56], [0.48, 9.82, 4.79], [7.86, 10.5, 0.6], [0.42, 5.58, 2.12], [3.74, 3.89, 8.87]], "Hf": [[0.4, 3.17, 0.99], [0.33, 1.22, 5.61], [4.54, 10.09, 0.44], [3.02, 2.7, 4.47], [8.46, 7.31, 4.49], [10.15, 7.47, 8.35], [9.26, 10.33, 3.32], [3.4, 2.64, 0.79], [8.78, 9.83, 6.39], [8.58, 2.05, 10.25], [6.07, 4.68, 7.77], [7.0, 8.44, 1.93], [2.74, 6.99, 2.62], [2.58, 5.54, 10.82], [4.28, 1.28, 9.02], [2.1, 8.99, 7.12], [1.57, 9.9, 2.19], [5.47, 0.97, 4.69]]}}, "density": {"method": "The volume that VASP's r²SCAN gave after the learned potential's quench.", "known_error": "Against 31 measured amorphous metals it was 3% high on average, and its root-mean-square error in a change was 9%.", "g_per_cm3": 9.8}}